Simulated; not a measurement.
{"material": "amorphous SiO₂/largely crystalline HfO₂ with an oxide layer of Th", "family": "dipole layers between amorphous silica and largely crystalline hafnia", "design": {"dopant": "Th", "codopant": null, "share": 50}, "added_cations_1e14_per_cm2": {"Th": 7.26}, "method": "Learned potentials made this structure. NEP89 quenched the two films, and PET-MAD relaxed them, and then, with every mass set to 25 u, melted the middle of the stack at 5000 K, held it at 3200 K for 4.5 ps, cooled it to 1400 K in 9 ps and then to 100 K, and relaxed it. r²SCAN at 500 eV (PAW, Γ point, dipole correction) then relaxed it for up to 12 steps, towards 0.12 eV/Å. Atoms tagged 0 stayed where the potentials put them, and those tagged 2 moved as one body. The undoped stacks' and crystalline oxides' values were calculated beforehand in the DFT code, with the same PAW files. A threshold shift is the vacuum step of a blank, which is the same stack with a layer of HfO₂, less this stack's.", "check_against_measurements": "This method missed its check: for six elements, differences between mean shifts were 0.32 V off, where 0.25 was allowed and predicting no change gives 0.44. That supports a large change's direction, and not its size. The other quantities are unchecked. No measured shift was compared for Th.", "limits": "There is no silicon channel, gate metal or fixed charge, and the layer was put at the interface by hand. The potentials have no explicit long-range electrostatics. PET-MAD's energies favour large dipoles more than r²SCAN's do, so it probably exaggerates differences between layers. The slab's free faces can set its gap. The melt's height is fixed by an assumed volume for each oxide, which the added thickness mostly repeats.", "note": "This is one small glass. Its step scatters from glass to glass by 0.6 to 1.2 V, depending on the layer, so only the mean of many is a prediction. A state's shares are as the DFT code divides it among the atoms, and another division would give other shares.", "zero_of_the_shifts": "The blank only adds HfO₂ to HfO₂, which should shift nothing, yet its vacuum step lies 0.26 ± 0.05 V from that of the stack with no layer, for an unknown cause. So the zero of these shifts is unsure by about that much, and those from the blank were mostly more negative than the measured ones.", "threshold_shift_of_all_cells_V": {"mean": -0.469, "standard_error": 0.066, "cells": 127, "mean_from_the_stack_with_no_layer": -0.197}, "r2SCAN": {"vacuum_step_hafnia_less_silica_eV": -1.166, "slab_gap_eV": 4.442, "highest_filled_state_shares": {"O": 0.94, "Si": 0.01, "Hf": 0.01, "Th": 0.04}, "lowest_empty_state_shares": {"O": 0.4, "Si": 0.0, "Hf": 0.59, "Th": 0.01}, "threshold_shift_V": -0.378, "largest_force_left_eV_per_angstrom": 0.069, "dopants": {"Th": {"effective_coordination_number": 6.0, "oxygen_bond_angstrom": 2.361, "share_of_its_oxygens_on_Si": 0.43, "share_of_its_oxygens_on_Hf": 0.43}}, "Si_O_Si_bridges": 40, "oxygens_on_one_Si": 15, "O_O_bonds": 0}, "structure_from_the_learned_potentials": {"cell_angstrom": [10.5, 10.5, 30.0], "elements": "O Si Si Si O O O Si O O O O O O O Si O O Si Si O O Si O O Si O O Si O Si O Si O Si O O O Si O O O O O Si Si O O O Si O O O O Si O O Si O O O O O Si O Si O Si Si Si O O O O O Hf O Hf O O Hf Hf Hf Hf Hf O O O Hf O O O O Hf O Hf O O O O O O O O O O O O O Hf O Hf Hf O Hf Hf O O O O Hf Hf O O O Hf O O Hf O Hf Hf Hf O O O Hf O O O O Hf O O O Th O O O Th O Th O Th O Th O O O O Th O Th O O O O Th", "tags": "111010100110101011000100100011101000011111101111011010101000010100111010111121111111212121222221221212221222122122211111211122211122221122122121111111111111111111111111", "positions_angstrom": [[9.904, 9.174, 13.007], [4.847, 2.082, 12.775], [0.436, 9.761, 11.918], [6.634, 8.382, 7.56], [0.81, 2.265, 14.678], [3.826, 2.789, 8.875], [9.272, 0.686, 15.301], [9.465, 2.589, 8.328], [0.504, 2.255, 7.864], [0.348, 8.054, 15.149], [0.173, 8.848, 10.564], [0.215, 10.23, 7.822], [7.558, 9.272, 14.252], [9.564, 5.928, 6.141], [5.549, 4.986, 11.692], [0.152, 10.073, 6.186], [10.081, 2.833, 18.974], [7.071, 6.823, 10.623], [8.408, 1.641, 5.891], [4.251, 2.934, 7.336], [5.741, 6.997, 7.562], [7.795, 9.209, 11.474], [5.97, 5.375, 7.483], [7.142, 5.053, 6.419], [8.245, 7.145, 13.0], [5.689, 0.572, 6.153], [8.088, 7.968, 7.017], [10.138, 7.206, 8.451], [0.408, 1.815, 10.794], [0.866, 5.446, 15.824], [8.37, 6.22, 11.673], [8.391, 1.663, 7.526], [3.207, 3.056, 10.382], [6.766, 9.087, 9.002], [2.854, 0.858, 6.199], [1.548, 0.157, 5.527], [4.211, 0.313, 5.483], [1.264, 0.673, 9.99], [0.239, 7.357, 9.944], [4.981, 0.654, 13.525], [3.165, 4.633, 10.642], [8.165, 4.69, 12.084], [4.212, 2.138, 11.274], [4.683, 4.481, 7.036], [9.717, 2.222, 14.946], [8.364, 8.802, 12.953], [3.793, 2.992, 13.635], [9.6, 2.358, 9.955], [3.076, 2.492, 6.274], [7.463, 3.829, 13.326], [1.625, 2.869, 10.882], [6.43, 4.784, 8.919], [9.745, 6.429, 10.88], [9.149, 4.119, 7.932], [1.433, 6.953, 15.617], [2.651, 0.53, 7.809], [4.852, 6.908, 16.653], [9.586, 7.378, 6.918], [9.504, 0.503, 5.493], [8.792, 3.213, 5.492], [6.974, 1.133, 5.302], [4.533, 6.526, 9.799], [6.045, 9.573, 6.648], [5.82, 5.621, 10.269], [5.433, 1.809, 7.19], [8.686, 4.574, 6.438], [6.355, 2.708, 12.88], [6.582, 8.631, 10.571], [3.133, 6.243, 10.634], [1.196, 0.878, 8.443], [8.675, 2.843, 13.828], [10.424, 8.464, 6.02], [8.271, 5.249, 20.266], [10.093, 0.274, 18.825], [1.358, 2.737, 20.911], [8.391, 6.878, 18.834], [10.208, 1.355, 22.882], [3.078, 4.026, 20.507], [5.019, 8.353, 21.122], [4.969, 5.052, 20.123], [5.031, 1.552, 18.987], [10.101, 4.173, 20.534], [10.283, 9.372, 20.541], [6.854, 9.164, 20.595], [6.708, 5.134, 24.271], [10.289, 5.47, 18.655], [4.96, 9.086, 24.635], [4.972, 2.654, 21.044], [4.96, 7.718, 23.165], [3.245, 2.487, 19.163], [3.204, 3.884, 22.685], [6.708, 6.602, 22.876], [10.212, 3.883, 22.688], [10.208, 5.132, 24.274], [3.206, 1.354, 22.88], [8.349, 1.37, 19.32], [4.955, 3.837, 24.636], [1.461, 9.083, 24.637], [7.2, 5.773, 17.552], [10.207, 6.602, 22.88], [4.067, 10.267, 19.149], [1.46, 3.836, 24.648], [1.457, 1.025, 24.697], [8.458, 1.029, 24.696], [1.447, 7.951, 21.007], [8.454, 6.281, 24.694], [6.715, 3.881, 22.688], [4.959, 1.027, 24.689], [1.345, 5.282, 20.758], [4.959, 2.468, 23.164], [6.716, 9.131, 22.682], [1.326, 1.507, 19.005], [1.458, 7.717, 23.162], [1.457, 6.279, 24.695], [8.459, 7.72, 23.163], [1.501, 6.712, 19.23], [6.841, 8.072, 18.972], [6.744, 4.846, 14.382], [4.854, 1.341, 16.933], [10.293, 8.074, 18.971], [10.208, 10.38, 24.268], [3.21, 9.141, 20.588], [1.578, 10.476, 20.418], [1.587, 2.78, 17.284], [3.21, 6.603, 22.88], [6.71, 10.383, 24.267], [10.21, 9.132, 22.681], [8.616, 10.466, 20.781], [6.634, 4.024, 20.613], [8.552, 7.926, 20.968], [1.457, 2.47, 23.171], [8.46, 2.472, 23.169], [3.207, 10.379, 24.267], [8.463, 3.837, 24.646], [8.424, 2.755, 21.003], [3.213, 7.8, 19.134], [3.207, 5.132, 24.272], [6.712, 1.354, 22.877], [8.672, 7.922, 16.952], [4.96, 6.28, 24.698], [8.462, 9.086, 24.638], [0.198, 4.145, 17.152], [3.207, 9.131, 22.68], [3.199, 10.02, 15.204], [6.585, 2.991, 18.868], [2.867, 1.9, 15.585], [7.761, 0.71, 17.507], [1.83, 0.181, 17.421], [10.433, 0.858, 11.988], [6.942, 7.246, 15.64], [2.749, 5.13, 18.7], [4.347, 5.335, 13.834], [6.484, 0.515, 19.876], [6.812, 0.623, 15.596], [4.036, 4.119, 15.944], [3.841, 8.916, 13.195], [1.769, 6.797, 9.943], [2.784, 6.983, 14.725], [5.198, 8.862, 11.272], [5.933, 9.27, 16.267], [10.312, 9.455, 16.754], [1.96, 9.628, 12.358], [3.778, 9.023, 17.139], [9.314, 3.166, 16.226], [3.255, 6.754, 12.149], [1.736, 7.571, 17.145], [5.365, 7.33, 13.952], [4.918, 5.048, 17.73]]}, "structure_after_r2SCAN": {"cell_angstrom": [10.5, 10.5, 30.0], "elements": "O Si Si Si O O O Si O O O O O O O Si O O Si Si O O Si O O Si O O Si O Si O Si O Si O O O Si O O O O O Si Si O O O Si O O O O Si O O Si O O O O O Si O Si O Si Si Si O O O O O Hf O Hf O O Hf Hf Hf Hf Hf O O O Hf O O O O Hf O Hf O O O O O O O O O O O O O Hf O Hf Hf O Hf Hf O O O O Hf Hf O O O Hf O O Hf O Hf Hf Hf O O O Hf O O O O Hf O O O Th O O O Th O Th O Th O Th O O O O Th O Th O O O O Th", "tags": "111010100110101011000100100011101000011111101111011010101000010100111010111121111111212121222221221212221222122122211111211122211122221122122121111111111111111111111111", "positions_angstrom": [[10.023, 9.127, 12.923], [4.939, 2.115, 12.704], [0.53, 9.789, 11.856], [6.634, 8.382, 7.56], [0.921, 2.381, 14.563], [3.826, 2.789, 8.875], [9.405, 0.787, 15.242], [9.465, 2.589, 8.328], [0.504, 2.255, 7.864], [0.431, 8.153, 15.088], [0.269, 8.883, 10.495], [0.215, 10.23, 7.822], [7.694, 9.352, 14.178], [9.564, 5.928, 6.141], [5.593, 4.992, 11.679], [0.152, 10.073, 6.186], [10.208, 2.972, 18.882], [7.109, 6.838, 10.606], [8.408, 1.641, 5.891], [4.251, 2.934, 7.336], [5.741, 6.997, 7.562], [7.879, 9.219, 11.422], [5.97, 5.375, 7.483], [7.142, 5.053, 6.419], [8.298, 7.17, 12.976], [5.689, 0.572, 6.153], [8.088, 7.968, 7.017], [10.138, 7.206, 8.451], [0.423, 1.844, 10.8], [0.954, 5.552, 15.738], [8.422, 6.251, 11.642], [8.391, 1.663, 7.526], [3.224, 3.071, 10.382], [6.766, 9.087, 9.002], [2.854, 0.858, 6.199], [1.548, 0.157, 5.527], [4.211, 0.313, 5.483], [1.286, 0.709, 9.988], [0.29, 7.378, 9.918], [5.063, 0.693, 13.466], [3.195, 4.647, 10.649], [8.223, 4.715, 12.017], [4.253, 2.137, 11.23], [4.683, 4.481, 7.036], [9.839, 2.318, 14.861], [8.474, 8.824, 12.891], [3.912, 3.04, 13.571], [9.611, 2.368, 9.953], [3.076, 2.492, 6.274], [7.523, 3.856, 13.251], [1.646, 2.89, 10.897], [6.43, 4.784, 8.919], [9.802, 6.474, 10.875], [9.149, 4.119, 7.932], [1.518, 7.062, 15.55], [2.651, 0.53, 7.809], [4.969, 6.972, 16.563], [9.586, 7.378, 6.918], [9.504, 0.503, 5.493], [8.792, 3.213, 5.492], [6.974, 1.133, 5.302], [4.566, 6.533, 9.788], [6.045, 9.573, 6.648], [5.848, 5.631, 10.263], [5.433, 1.809, 7.19], [8.686, 4.574, 6.438], [6.458, 2.711, 12.769], [6.639, 8.636, 10.562], [3.163, 6.259, 10.616], [1.196, 0.878, 8.443], [8.743, 2.884, 13.762], [10.424, 8.464, 6.02], [8.385, 5.377, 20.176], [10.225, 0.419, 18.745], [1.494, 2.865, 20.81], [8.498, 7.007, 18.734], [10.336, 1.507, 22.785], [3.191, 4.153, 20.414], [5.148, 8.468, 21.027], [5.096, 5.169, 20.018], [5.16, 1.659, 18.888], [10.215, 4.314, 20.435], [10.412, 9.51, 20.448], [6.979, 9.298, 20.5], [6.836, 5.286, 24.174], [10.404, 5.601, 18.571], [5.088, 9.238, 24.538], [5.101, 2.779, 20.952], [5.088, 7.87, 23.068], [3.396, 2.626, 19.054], [3.332, 4.036, 22.588], [6.836, 6.754, 22.779], [10.34, 4.036, 22.591], [10.336, 5.285, 24.176], [3.334, 1.507, 22.782], [8.472, 1.495, 19.221], [5.083, 3.989, 24.538], [1.589, 9.235, 24.54], [7.293, 5.885, 17.481], [10.335, 6.755, 22.783], [4.208, 10.375, 19.061], [1.588, 3.988, 24.55], [1.585, 1.178, 24.6], [8.586, 1.181, 24.599], [1.57, 8.08, 20.919], [8.582, 6.433, 24.597], [6.843, 4.034, 22.59], [5.087, 1.179, 24.592], [1.46, 5.413, 20.687], [5.087, 2.62, 23.067], [6.844, 9.283, 22.584], [1.459, 1.626, 18.912], [1.586, 7.87, 23.065], [1.585, 6.432, 24.597], [8.587, 7.872, 23.066], [1.607, 6.834, 19.151], [6.966, 8.223, 18.875], [6.802, 4.847, 14.322], [4.998, 1.474, 16.828], [10.415, 8.216, 18.881], [10.336, 10.532, 24.171], [3.34, 9.255, 20.491], [1.716, 10.598, 20.325], [1.692, 2.872, 17.185], [3.338, 6.756, 22.783], [6.838, 10.535, 24.17], [10.338, 9.284, 22.584], [8.741, 10.597, 20.684], [6.763, 4.143, 20.517], [8.672, 8.065, 20.879], [1.585, 2.623, 23.074], [8.588, 2.624, 23.072], [3.335, 10.531, 24.169], [8.591, 3.99, 24.549], [8.546, 2.889, 20.908], [3.328, 7.909, 19.046], [3.335, 5.284, 24.174], [6.84, 1.506, 22.78], [8.786, 8.018, 16.866], [5.088, 6.432, 24.6], [8.59, 9.238, 24.541], [0.316, 4.247, 17.078], [3.335, 9.283, 22.583], [3.266, 10.1, 15.155], [6.701, 3.118, 18.767], [2.984, 1.964, 15.505], [7.87, 0.794, 17.437], [1.96, 0.275, 17.359], [10.456, 0.864, 11.976], [7.047, 7.321, 15.562], [2.846, 5.234, 18.615], [4.391, 5.394, 13.792], [6.61, 0.654, 19.81], [6.94, 0.704, 15.499], [4.073, 4.221, 15.849], [3.93, 8.971, 13.163], [1.809, 6.794, 9.896], [2.88, 7.116, 14.681], [5.264, 8.884, 11.261], [6.016, 9.353, 16.131], [10.425, 9.569, 16.698], [2.054, 9.711, 12.294], [3.896, 9.088, 17.056], [9.437, 3.285, 16.13], [3.29, 6.802, 12.117], [1.833, 7.664, 17.075], [5.462, 7.358, 13.873], [5.002, 5.11, 17.654]]}, "run_times": ["melt and quench of 2 cells with the learned potential PET-MAD, 64 runs (168 atoms): 2,776 to 5,001 s each on 4 vCPUs (AMD EPYC, Intel Xeon).", "r²SCAN relaxation, 127 runs (168 atoms): 162 to 802 s each on 16 vCPUs (AMD EPYC, Intel Xeon).", "HSE06 single point, 4 runs (168 atoms): 509 to 933 s each on 16 vCPUs (AMD EPYC, Intel Xeon)."]}